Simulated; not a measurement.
{"formula": "La2ScRh4Sb3", "space_group": "P-4m2", "property": "Mössbauer parameters", "of": {"nucleus": "121Sb"}, "method": {"name": "r²SCAN", "program": "dft", "known_error": "In our tests its isomer shifts missed 16 measured ones by 0.5 mm/s on average, and its quadrupole couplings missed 83 measured ones of various elements, three of them Sb's, by 10% in the median."}, "notes": ["The parameters are for atoms at rest. Velocities are for the γ ray of 37.13 keV. The coupling is eQVzz, for the ground level's tabulated quadrupole moment Q of −543 mb (Stone, IAEA, INDC(NDS)-0833, 2021). A site's number counts its element's sites in the structure's order.", "The hyperfine field rests on the calculated magnetic order, leaves out its orbital and dipolar parts, and isn't given as a value. At Sb in Pd₂MnSb it was 15% too large (Phys. Rev. C 13, OSTI 7362589).", "The isomer shift is against InSb, from the density at the nucleus by a straight line that is fitted to the measured shifts of 16 sites. In our tests that line put InSb itself at +0.47 mm/s, and not at zero. How well it ranks similar crystals hasn't been tested.", "Spin–orbit coupling is left out, which can move the gradients at and beside Sb. In our tests it moved some heavy elements' by next to nothing, and Bi's in Bi₂Se₃ by over half.", "The gradients are those of the magnetic state, whose order, uneven filling of the orbitals or slight distortion can give a site a gradient or an asymmetry that the structure's symmetry forbids.", "The remaining notes are on the crystal's structure and ground state.", "The magnetic orders were compared without spin–orbit coupling, which is strong on Rh, and can change which is lowest."], "caution": "The crystal's structure or ground state is in some doubt; see the notes after the results.", "values": {"sites": {"Sb1": {"isomer_shift_mm_per_s": 2.75, "quadrupole_coupling_mm_per_s": -2.48, "Vzz_1e21_V_per_m2": 5.67, "asymmetry": 0, "Vzz_axis": "along c", "contact_hyperfine_field_T": null}, "Sb2": {"isomer_shift_mm_per_s": 2.17, "quadrupole_coupling_mm_per_s": 1.54, "Vzz_1e21_V_per_m2": -3.51, "asymmetry": 0.1, "Vzz_axis": "along c (towards a neighbouring Rh)", "contact_hyperfine_field_T": null}}, "mean_isomer_shift_mm_per_s": 2.36}, "structure": {"cell": {"a": 4.43, "c": 11.002}, "sites": [["La", "2g", 0, 0.5, 0.2606], ["Sc", "1a", 0, 0, 0], ["Rh", "1c", 0.5, 0.5, 0.5], ["Rh", "1d", 0, 0, 0.5], ["Rh", "2g", 0, 0.5, 0.865], ["Sb", "1b", 0.5, 0.5, 0], ["Sb", "2g", 0, 0.5, 0.63]], "relaxed_in": "r²SCAN", "starting_structure": "a calculated one from the Alexandria database"}, "ground_state": {"method": "r²SCAN", "program": "dft", "energy_above_hull_meV_per_atom": 44, "magnetic_order": "antiferromagnetic", "kind_of_order_is_decided_in_this_method": false}, "notes_on_the_results": {"notes": ["At Sb1 the calculation gives a contact hyperfine field of zero.", "At Sb2 the calculation gives a contact hyperfine field of size 3.9 T.", "By Löwdin's projections, Sb1's valence shell holds 1.49 s and 3.72 p electrons, of which the p orbital along the axis of Vzz holds 1.19 electrons, and the two across it 1.26 each on average; Sb2's valence shell holds 1.48 s and 3.46 p electrons, of which the p orbital along the axis of Vzz holds 1.16 electrons, and the two across it 1.15 each on average. These counts move charge from anions to cations, so they compare only between sites with like neighbours, and to about 0.03 electron. In our tests an imbalance of under 0.2 electron followed the gradient poorly. In a few test crystals an s electron was worth about −19 mm/s of shift, and a p electron +1.", "The remaining notes are on the crystal's structure and ground state.", "The magnetic order is undecided, since the lowest states are too close to rank with confidence. DFT often gives a metal weak moments that the real one lacks, so this one's may not be real."]}, "run_times": {"this_property": ["r²SCAN single point with electric field gradients, 2 runs (20 atoms, spin-polarised): 1.8 min (256 k-points) and 2.5 min (392 k-points) on 16 vCPUs (AMD EPYC).", "r²SCAN single point (20 atoms, 256 k-points, spin-polarised): 1.8 min on 16 vCPUs (AMD EPYC).", "Together these used 97 vCPU-minutes."]}}